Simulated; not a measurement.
{"formula": "Ba6Au5Sb", "space_group": "Immm", "property": "orbital make-up of the electronic states", "method": {"name": "r²SCAN, with Löwdin's projections of the states", "program": "our DFT code", "known_error": "In our tests on 61 crystals, our DFT code and VASP agreed within 0.05 eV on a centre and 1 point on a share nine times in ten, but another choice of orbitals often changes a share by 10 to 60% of itself, and typically moves a centre by 0.1 eV, or by 0.3 for an early metal's d and 0.7 for a metal's p."}, "notes": ["Our DFT code projects the states on free atoms' orbitals, made orthogonal by Löwdin's method, and our own script averages over energy, so counts and shares are approximate.", "A shell's centre is the mean energy of the middle 80% of its filled states, over all its element's atoms, and its marks are the means around their 10% and 90% points. Its count includes its share of the bonds, so a formally empty shell has one too.", "Energies are from the Fermi level, and states are counted down to −12 eV, or −17 for Ba 5p, Sb 5s and Sb 5p. A shell may have gaps between its marks, so its centre is a mean and needn't be a level. Weight in a distant band can pull a mark far out, and the centre too.", "Densities of states are of both spins, and are converged to about 5%, except beside narrow peaks and in dips. Those at the Fermi level are averaged over about 0.1 eV, so beside a steep edge they take in its tail.", "The rest of the states lies in shells that aren't named, such as most elements' outer s, or in no orbital, as between the atoms. Most metals' empty p shells aren't projected on, so their neighbours' counts and shares take in part of that weight.", "The empty d shell of Ba is projected on for the shares, and not for the counts.", "The d shell of Ba is wide enough to take in part of the neighbours' states, so its weight at the Fermi level can be too high.", "These states are calculated without spin–orbit coupling, which would split Au 5d, Ba 5p and Sb 5p."], "values": {"filled_shells": {"Ba 5p": {"electrons_per_atom": 6.0, "centre_eV": -14.32, "lower_mark_eV": -14.6, "upper_mark_eV": -14.0}, "Au 5d": {"electrons_per_atom": 9.9, "centre_eV": -4.45, "lower_mark_eV": -4.7, "upper_mark_eV": -4.1}, "Sb 5s": {"electrons_per_atom": 1.8, "centre_eV": -8.75, "lower_mark_eV": -9.1, "upper_mark_eV": -7.8}, "Sb 5p": {"electrons_per_atom": 4.8, "centre_eV": -1.8, "lower_mark_eV": -3.5, "upper_mark_eV": -1.2}}, "states_at_the_fermi_level_per_eV_per_atom": 0.74, "mean_states_per_eV_per_atom_in_ranges_from_the_fermi_level": {"−1.5 to 0 eV": 0.3, "−0.3 to 0 eV": 0.7, "0 to 0.3 eV": 0.67, "0 to 1.5 eV": 0.79}, "shares_at_the_fermi_level_percent": {"Ba 5d": 63, "Sb 5p": 3, "Au 5d": 3, "the rest": 31}, "states_at_the_fermi_level_per_eV_per_atom_of_its_element": {"Ba 5d": 0.93, "Au 5d": 0.046, "Sb 5s": 0.025, "Sb 5p": 0.31}}, "structure": {"cell": {"a": 5.689, "b": 8.084, "c": 17.217}, "sites": [["Ba", "4g", 0, 0.2442, 0], ["Ba", "8l", 0, 0.2518, 0.3312], ["Au", "2b", 0, 0.5, 0.5], ["Au", "4i", 0, 0, 0.1675], ["Au", "4j", 0.5, 0, 0.3308], ["Sb", "2c", 0.5, 0.5, 0]], "relaxed_in": "r²SCAN", "starting_structure": "a calculated one from the Alexandria database"}, "ground_state": {"method": "r²SCAN", "program": "our DFT code", "energy_above_hull_meV_per_atom": 51, "magnetic_order": "none"}, "notes_on_the_results": {"notes": ["Within 1.5 eV of the Fermi level the density of states, per eV and atom and averaged over about 0.1 eV, is highest (1.33) at +1.30 eV. Within 1.5 eV of the Fermi level it is lowest (0.028) at −1.00 eV."]}, "run_times": {"this_property": ["Our DFT code, r²SCAN single point with density of states, 2 runs (12 atoms, 7×7×7 k-mesh, 12×12×12 k-mesh for the density of states): 88 s to 2.2 min each on 16 vCPUs (Intel Xeon).", "Of these, the runs added for the analysis of the shells (methods run: r²SCAN) used 23 vCPU-minutes.", "Of these, the runs added for the analysis of the Fermi level (methods run: r²SCAN) used 36 vCPU-minutes.", "A calculation may also rest on runs that weren't added for it."]}}